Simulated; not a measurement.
{"step": "CHCHCHC* → CHCHC* + CH*", "covered_by": "O*, 12 in the cell, or 11.8 a nm²", "face": "Ru(0001)", "about": "Part of a network of reactions for the thermal atomic layer deposition of Ru on itself. The slab was cut from the crystal at rev-vdW-DF2's lattice (a = 2.711, c = 4.276 Å), and is 6.4 Å thick, with its lowest 50% of atoms held. In rev-vdW-DF2's tests of this slab with Cl, CO and an adatom, a finer k-mesh than the energies' moved an energy of adsorption by up to 0.01 eV (0.5%), a wider cell (where the site was the same) by 0.01 eV (0.6%), and more held layers by 0.07 eV (3.3%), where the percentages are of those energies' mean size.", "method": "Plane-wave PAW DFT in our DFT code. rev-vdW-DF2 made the structures and vibrations, from starts that learned potentials proposed, and r²SCAN+rVV10, optB88-vdW and RPBE are single points on those structures. optB88-vdW is close kin to rev-vdW-DF2, so their agreement shows little. RPBE has no dispersion, so it binds large fragments too weakly, to the slab and to each other. A star marks what is adsorbed. Energies are electronic, with no zero-point energy unless they say so. PET-MAD ran with D3 dispersion. The slab is Ru64, with its lowest 32 atoms held, in a cell of 1.02 nm² by 22.5 Å, with a dipole correction. Its k-mesh is 2×2 shifted for structures and 3×3 shifted for energies, which are extrapolated from a Gaussian smearing of 0.2 eV. Each energy had a search for lower electronic states. rev-vdW-DF2's also tested for a magnet, and the other methods have spin only where it found one. In a bond or a structure the slab's atoms are marked (s) and the layer's (l), and z is from the slab's highest atom under the layer alone. Atoms count as bonded within 1.22 times the sum of their covalent radii plus 0.1 Å, and hollows of different stacking aren't told apart. Wavenumbers are with the slab held still, so by the reduced mass the stretch of a bond to one of its atoms is too low, by up to about half where that atom is much the lighter. The layer is held still too, so the stretch of a heavy atom's bond to one of its light atoms can be several times too low. The layer's copies are spectators, and whatever the equation names is added to them. Every structure has that same count, which stay whole on the slab but are arranged anew, and its energy is taken against the layer alone, as its own search arranged it, which needn't be the lowest way. What is added can squeeze the spectators into the rest of a small cell, which can cost more than on a wide face at this coverage. Only a metal atom that is added, bare or in a complex, may bond to spectators, and not if one of its ligands is their like. Any other bond to one counts as another species, and so as another step. Whether such a layer would form, or last at a process's temperature, isn't tested here. Each reactant and product is at its lowest found, in a cell of its own with the whole layer.", "the_layer_alone_in_rev-vdW-DF2": {"copies_by_their_bonds": {"O to 3 Ru": 12}}, "search": "The learned potential PET-MAD began 18 scans and 40 guesses with the bonds half made, tried tops in 64 further arrangements of the spectators, and refined the lowest. DFT tried 1 of its lowest paths, and a lower one may exist. Moves between sites, of the spectators too, are taken to be faster than the step.", "known_errors": ["Against 15 barriers of small molecules on Ru, Rh, Ir and NiAl, derived from measurements (three are those of functionals that match molecular beams, one of them RPBE), the mean absolute error was 0.41 eV (46% of the mean size) in rev-vdW-DF2, 0.50 (55%) in r²SCAN+rVV10, 0.35 (39%) in optB88-vdW and 0.16 (18%) in RPBE. On average rev-vdW-DF2 put the 7 from the gas 0.56 eV (77%) too low, the 5 splittings on the surface 0.29 eV (31%) too low and the 3 recombinations 0.28 eV (22%) too high. In rev-vdW-DF2, 29 differences between them of over 0.2 eV (0.87 on average) were 58% off, and 86% had the right sign. So rev-vdW-DF2 missed our pass mark (0.2 eV and 25%, with differences under 50% off and 85% right in sign). RPBE met it. Trends between faces are barely tested. No measured case had a halogen, a precursor or a large ligand, or was on Mo or a silicide.", "That check is of clean faces. Among spectators only two values were checked, water's binding among O on Ru and CO's barrier to burning among O on Rh (with 0.44 of a layer, against the measured 0.5), and the mean absolute error was 0.18 eV (20% of the mean size) in rev-vdW-DF2, 0.33 (37%) in r²SCAN+rVV10, 0.18 (21%) in optB88-vdW and 0.27 (30%) in RPBE. These are too few for a pass.", "A lower arrangement may exist. A fragment that is no step's reactant has seldom had such a start.", "Of 161 random states and tops on covered faces, a search twice as long from another seed found one lower by over 0.1 eV for 29 (18%), by 1.12 eV at most, and only a higher one for 25. It found one for 1 of the 2 that had none.", "In 14 random cases with no spin in the narrower cells, VASP's r²SCAN+rVV10 gave the saddles' heights over their two ends within 0.008 eV of this program's on average (1.0% of their mean size), and 0.04 eV at worst."], "outcome": "The top is a saddle that was converged on DFT's forces, with a negative curvature along its mode. DFT relaxations from its two sides gave the structures before and after it. Those could stop at 0.05 eV/Å, so either may be a shelf and no true minimum.", "top_above_the_reactants_eV": {"covered": {"rev-vdW-DF2": 0.99, "r²SCAN+rVV10": 1.0, "optB88-vdW": 1.07, "RPBE": 1.07, "range": "0.08 eV, 8% of their mean size (0.08 eV without RPBE)"}, "clean": {"rev-vdW-DF2": 0.83, "r²SCAN+rVV10": 0.87, "optB88-vdW": 0.85, "RPBE": 0.84}}, "top_above_the_products_eV": {"covered": {"rev-vdW-DF2": 0.85, "r²SCAN+rVV10": 0.92, "optB88-vdW": 0.87, "RPBE": 0.85, "range": "0.07 eV, 8% of their mean size (0.07 eV without RPBE)"}, "clean": {"rev-vdW-DF2": 0.84, "r²SCAN+rVV10": 0.97, "optB88-vdW": 0.88, "RPBE": 0.85}}, "reaction_energy_eV": {"covered": {"rev-vdW-DF2": 0.14, "r²SCAN+rVV10": 0.09, "optB88-vdW": 0.2, "RPBE": 0.22, "range": "0.13 eV, 80% of their mean size (0.11 eV without RPBE)", "signs": "agree"}, "clean": {"rev-vdW-DF2": -0.01, "r²SCAN+rVV10": -0.1, "optB88-vdW": -0.03, "RPBE": 0.0}}, "rise_of_the_top_from_the_clean_face_eV": {"rev-vdW-DF2": 2.56, "r²SCAN+rVV10": 2.52, "optB88-vdW": 2.57, "RPBE": 2.86, "range": "0.34 eV, 13% of their mean size (0.05 eV without RPBE)", "signs": "agree"}, "rates": {"about": "By transition-state theory, at kT/h over the highest in free energy of the top and the two sides, with no tunnelling, diffusion or count of equivalent paths. Where two fragments meet, a constant is per site, and is to be multiplied by both coverages. The adsorbate's atoms vibrate harmonically on a rigid slab, with imaginary modes and those under 50 cm⁻¹ raised to that, which understates the entropy of what is loosely bound. They leave out the layer's own vibrations and the entropy of its arrangements.", "°C": [200, 300, 400], "forward": {"rev-vdW-DF2_zero_point_change_to_the_top_eV": -0.07, "rev-vdW-DF2_prefactor_over_the_top_at_300_°C_per_s": "5.8e+12", "log10_rate_constant_per_s": {"rev-vdW-DF2": [3.0, 4.7, 6.0], "r²SCAN+rVV10": [2.8, 4.6, 5.9], "optB88-vdW": [2.1, 4.0, 5.4], "RPBE": [2.1, 4.0, 5.3], "range": [0.9, 0.7, 0.7], "range_without_RPBE": [0.9, 0.7, 0.6]}}, "backward": {"rev-vdW-DF2_zero_point_change_to_the_top_eV": -0.03, "rev-vdW-DF2_prefactor_over_the_top_at_300_°C_per_s": "9.5e+12", "log10_rate_constant_per_s": {"rev-vdW-DF2": [4.2, 5.8, 6.9], "r²SCAN+rVV10": [3.5, 5.2, 6.4], "optB88-vdW": [4.0, 5.6, 6.7], "RPBE": [4.1, 5.7, 6.8], "range": [0.7, 0.6, 0.5], "range_without_RPBE": [0.7, 0.6, 0.5]}}}, "in_rev-vdW-DF2": {"apart": {"CHCHCHC*": "C to 3 Ru; C to 1 Ru (×2); C to 2 Ru", "CH*": "C to 3 Ru", "CHCHC*": "C to 3 Ru; C to 1 Ru; C to 2 Ru"}, "along_the_path": {"before": {"eV_against_the_top_on_the_structures_mesh": -0.99, "parting_C4–C6_Å": 1.42, "bonded": "C to 3 Ru; C to 1 Ru (×2); C to 2 Ru"}, "top": {"eV_against_the_top_on_the_structures_mesh": 0.0, "parting_C4–C6_Å": 1.9, "bonded": "C to 3 Ru (×2); C to 1 Ru; C to 2 Ru"}, "after": {"eV_against_the_top_on_the_structures_mesh": -0.6, "parting_C4–C6_Å": 2.55, "bonded": "C to 3 Ru (×2); C to 1 Ru; C to 2 Ru"}}, "at_the_top": {"bonds_to_the_slab_Å": {"C1–Ru(s)": [1.95, 1.98, 2.01], "C2–Ru(s)": [2.27], "C4–Ru(s)": [2.1, 2.54], "C6–Ru(s)": [2.0, 2.01, 2.13]}, "own_bonds_Å": {"C1–C2": 1.42, "C2–H3": 1.09, "C2–C4": 1.42, "C4–H5": 1.1, "C4–C6": 1.9, "C6–H7": 1.1}, "bader_charge_e": -0.63, "bader_charges_e": {"C1": -0.4, "C2": -0.04, "H3": 0.11, "C4": -0.15, "H5": 0.12, "C6": -0.4, "H7": 0.14}, "work_function_eV": {"the_layer_alone": 6.48, "with_it": 5.53}, "wavenumbers_cm-1": "490i 240 301 431 462 507 559 579 639 748 786 788 871 937 1050 1148 1241 1334 3027 3033 3073", "to_the_nearest_spectators_Å": ["C4–O(l) 2.67", "C1–O(l) 2.70", "C6–O(l) 2.71"], "structure_Å": "C1 0.00 0.00 1.16; C2 -1.04 -0.25 2.09; H3 -1.01 -1.00 2.89; C4 -2.13 0.63 1.89; H5 -2.97 0.64 2.59; C6 -1.27 2.24 1.37; H7 -1.11 2.60 2.40; Ru(s) 1.41 -0.77 0.05; Ru(s) 0.06 1.62 0.02; Ru(s) -1.37 -0.77 -0.09; Ru(s) -2.65 1.55 0.08; Ru(s) -1.30 3.91 0.05; O(l) -4.04 2.38 1.24; O(l) 1.33 -2.34 1.24; O(l) 1.43 2.39 1.25"}}, "run_times": ["a search for a fragment's layers with the learned potential PET-MAD (82 atoms): 707 s on 16 vCPUs (AMD EPYC).", "anneals by molecular dynamics, and relaxations with a learned potential, and not DFT (76 atoms): 113 s on one shared H100.", "relaxations with a learned potential, and not DFT (76 atoms): 1 s on one shared H100.", "rev-vdW-DF2 relaxation of a slab in our DFT code, 4 runs (76 atoms): 34 to 38 s each on 16 vCPUs (AMD EPYC).", "rev-vdW-DF2 single point on a slab in our DFT code, with a search for lower electronic states, 3 runs (76 to 83 atoms): 17 to 243 s each on 16 vCPUs (AMD EPYC).", "a search for a fragment's poses with the learned potential PET-MAD (71 atoms): 184 s on 16 vCPUs (AMD EPYC).", "a search for a step's saddles with the learned potential PET-MAD, 2 runs (71 to 83 atoms): 533 to 801 s each on 16 vCPUs (AMD EPYC).", "a search for a fragment's poses among spectators with the learned potential PET-MAD (83 atoms): 192 s on 16 vCPUs (AMD EPYC).", "rev-vdW-DF2 search for a saddle and its ends in our DFT code, with the learned potential PET-MAD choosing the steps (83 atoms): 690 s on 16 vCPUs (Intel Xeon).", "r²SCAN+rVV10 single point on a slab in our DFT code, with a search for lower electronic states, 2 runs (76 to 83 atoms): 132 to 346 s each on 16 vCPUs (AMD EPYC, Intel Xeon).", "optB88-vdW single point on a slab in our DFT code, with a search for lower electronic states, 2 runs (76 to 83 atoms): 44 to 88 s each on 16 vCPUs (AMD EPYC, Intel Xeon).", "RPBE single point on a slab in our DFT code, with a search for lower electronic states, 2 runs (76 to 83 atoms): 33 to 44 s each on 16 vCPUs (AMD EPYC).", "rev-vdW-DF2 force constants of an adsorbate by finite differences in our DFT code, 2 runs (83 atoms): 249 to 362 s each on 16 vCPUs (AMD EPYC, Intel Xeon)."]}